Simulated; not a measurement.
{"series": "Rh(EtCp)(cod)* + O* → Rh(cyclo[CCH2CH2CHCHCH2CH2CH])(EtCp)* + OH* (EtCp is ethylcyclopentadienyl, C7H9) (cod is 1,5-cyclooctadiene, C8H12), on the clean faces of conductors", "what_changes": "the face", "about": "These values are gathered from the members' own records, and the series may have further members that aren't given here. A pair of members is compared in the methods that have both. The methods disagree on it if two put it in opposite orders, each by more than any stated margin, and it's otherwise too close to tell if one is within that margin. Signs are counted likewise. A percentage is null where the mean size is within the margin. Agreement between methods doesn't show that they're right.", "quantities": [{"quantity": "the reaction's energy, in eV", "methods_and_checks": ["Plane-wave PAW DFT. rev-vdW-DF2 made the structures and vibrations, from starts that learned potentials proposed, and r²SCAN+rVV10, optB88-vdW and RPBE are single points on those structures. optB88-vdW is close kin to rev-vdW-DF2, so their agreement shows little, and RPBE has no dispersion, so it binds large fragments too weakly. A star marks what is adsorbed. Each fragment is alone in its cell on a clean face, where a film that grows is crowded and rough. Energies are electronic, with no zero-point energy unless they say so. Against 9 binding energies of H, O and small molecules on Ru, Rh and Ir, derived from measurements, the mean absolute error was 0.33 eV (29% of the mean size) in rev-vdW-DF2, 0.49 (43%) in r²SCAN+rVV10, 0.33 (29%) in optB88-vdW and 0.29 (25%) in RPBE. In rev-vdW-DF2, all of them were too strong. RPBE's error is mostly that of NH₃ and two alkanes, which it binds too weakly or not at all. In rev-vdW-DF2, 7 differences between them of over 0.2 eV (0.61 on average) were 25% off, and 100% had the right sign. So rev-vdW-DF2 missed our pass mark (0.2 eV and 25%, with differences under 50% off and 85% right in sign). Trends between faces are barely tested. No measured case had a halogen, a precursor or a large ligand, or was on Mo or a compound. In all 26 whole reactions that were checked against tabulated enthalpies (of metal halides, carbonyls and RuO₄), all four methods put the way from the gaseous precursor to the film too far uphill, by a mean 1.6 to 1.9 eV a molecule (47% to 57% of the mean size). Their spread doesn't show this error, and how it's shared among the steps is unknown."], "members": [{"member": "Rh(100)", "note": "Rh(EtCp)(cod)* is taken as it lands from the gas, with no full bond from its Rh to the slab. A form with one may be much lower, and may be the one in which it lands on another face. Rh(cyclo[CCH2CH2CHCHCH2CH2CH])(EtCp)* has a ring that lies on the slab, and holds its Rh by only one carbon, so it's well on the way to splitting.", "rev-vdW-DF2": -2.18, "r²SCAN+rVV10": -2.49, "optB88-vdW": -2.06, "RPBE": -1.02}, {"member": "Rh(211)", "note": "Rh(EtCp)(cod)* has a ring that lies on the slab, and holds its Rh by only one carbon, so it's well on the way to splitting. Rh(cyclo[CCH2CH2CHCHCH2CH2CH])(EtCp)* has a ring that lies on the slab, and holds its Rh by only one carbon, so it's well on the way to splitting.", "rev-vdW-DF2": -1.52, "r²SCAN+rVV10": -1.68, "optB88-vdW": -1.43, "RPBE": -1.63}], "agreement": {"margin": 0.05, "all methods but RPBE": {"on_each_member's_sign": {"agree": 2, "disagree": 0}, "on_each_pair's_order": {"agree": 1, "disagree": 0}}, "all methods": {"on_each_member's_sign": {"agree": 2, "disagree": 0}, "on_each_pair's_order": {"agree": 0, "disagree": 1}}, "r²SCAN+rVV10 against rev-vdW-DF2": {"on_each_member's_sign": {"agree": 2, "disagree": 0}, "on_each_pair's_order": {"agree": 1, "disagree": 0}, "mean_difference": -0.235, "mean_absolute_difference_as_percent_of_the_mean_size": 12.7, "mean_absolute_difference_in_changes_between_members_as_percent_of_their_mean_size": 22.7}, "optB88-vdW against rev-vdW-DF2": {"on_each_member's_sign": {"agree": 2, "disagree": 0}, "on_each_pair's_order": {"agree": 1, "disagree": 0}, "mean_difference": 0.105, "mean_absolute_difference_as_percent_of_the_mean_size": 5.7, "mean_absolute_difference_in_changes_between_members_as_percent_of_their_mean_size": 4.5}, "RPBE against rev-vdW-DF2": {"on_each_member's_sign": {"agree": 2, "disagree": 0}, "on_each_pair's_order": {"agree": 0, "disagree": 1}, "mean_difference": 0.525, "mean_absolute_difference_as_percent_of_the_mean_size": 34.3, "mean_absolute_difference_in_changes_between_members_as_percent_of_their_mean_size": 192.4}}}, {"quantity": "the barrier, as the rise from the reactants to the highest of them, the top and the products, in eV", "methods_and_checks": ["Plane-wave PAW DFT. rev-vdW-DF2 made the structures and vibrations, from starts that learned potentials proposed, and r²SCAN+rVV10, optB88-vdW and RPBE are single points on those structures. optB88-vdW is close kin to rev-vdW-DF2, so their agreement shows little, and RPBE has no dispersion, so it binds large fragments too weakly. A star marks what is adsorbed. Each fragment is alone in its cell on a clean face, where a film that grows is crowded and rough. Energies are electronic, with no zero-point energy unless they say so. Against 15 barriers of small molecules on Ru, Rh, Ir and NiAl, derived from measurements (three are those of functionals that match molecular beams, one of them RPBE), the mean absolute error was 0.41 eV (46% of the mean size) in rev-vdW-DF2, 0.50 (55%) in r²SCAN+rVV10, 0.35 (39%) in optB88-vdW and 0.16 (18%) in RPBE. On average rev-vdW-DF2 put the 7 from the gas 0.56 eV (77%) too low, the 5 splittings on the surface 0.29 eV (31%) too low and the 3 recombinations 0.28 eV (22%) too high. In rev-vdW-DF2, 29 differences between them of over 0.2 eV (0.87 on average) were 58% off, and 86% had the right sign. So rev-vdW-DF2 missed our pass mark (0.2 eV and 25%, with differences under 50% off and 85% right in sign). RPBE met it. Trends between faces are barely tested. No measured case had a halogen, a precursor or a large ligand, or was on Mo or a silicide. In all 26 whole reactions that were checked against tabulated enthalpies (of metal halides, carbonyls and RuO₄), all four methods put the way from the gaseous precursor to the film too far uphill, by a mean 1.6 to 1.9 eV a molecule (47% to 57% of the mean size). Their spread doesn't show this error, and how it's shared among the steps is unknown."], "members": [{"member": "Rh(100)", "note": "Rh(EtCp)(cod)* is taken as it lands from the gas, with no full bond from its Rh to the slab. A form with one may be much lower, and may be the one in which it lands on another face. Rh(cyclo[CCH2CH2CHCHCH2CH2CH])(EtCp)* has a ring that lies on the slab, and holds its Rh by only one carbon, so it's well on the way to splitting.", "rev-vdW-DF2": 1.18, "r²SCAN+rVV10": 1.3, "optB88-vdW": 1.07, "RPBE": 1.23}, {"member": "Rh(211)", "note": "Rh(EtCp)(cod)* has a ring that lies on the slab, and holds its Rh by only one carbon, so it's well on the way to splitting. Rh(cyclo[CCH2CH2CHCHCH2CH2CH])(EtCp)* has a ring that lies on the slab, and holds its Rh by only one carbon, so it's well on the way to splitting.", "rev-vdW-DF2": 0.8, "r²SCAN+rVV10": 0.83, "optB88-vdW": 0.87, "RPBE": 1.03}], "agreement": {"margin": 0.05, "all methods but RPBE": {"on_each_member's_sign": {"agree": 2, "disagree": 0}, "on_each_pair's_order": {"agree": 1, "disagree": 0}}, "all methods": {"on_each_member's_sign": {"agree": 2, "disagree": 0}, "on_each_pair's_order": {"agree": 1, "disagree": 0}}, "r²SCAN+rVV10 against rev-vdW-DF2": {"on_each_member's_sign": {"agree": 2, "disagree": 0}, "on_each_pair's_order": {"agree": 1, "disagree": 0}, "mean_difference": 0.075, "mean_absolute_difference_as_percent_of_the_mean_size": 7.6, "mean_absolute_difference_in_changes_between_members_as_percent_of_their_mean_size": 23.7}, "optB88-vdW against rev-vdW-DF2": {"on_each_member's_sign": {"agree": 2, "disagree": 0}, "on_each_pair's_order": {"agree": 1, "disagree": 0}, "mean_difference": -0.02, "mean_absolute_difference_as_percent_of_the_mean_size": 9.1, "mean_absolute_difference_in_changes_between_members_as_percent_of_their_mean_size": 47.4}, "RPBE against rev-vdW-DF2": {"on_each_member's_sign": {"agree": 2, "disagree": 0}, "on_each_pair's_order": {"agree": 1, "disagree": 0}, "mean_difference": 0.14, "mean_absolute_difference_as_percent_of_the_mean_size": 14.1, "mean_absolute_difference_in_changes_between_members_as_percent_of_their_mean_size": 47.4}}}]}